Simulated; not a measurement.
{"formula": "Pd14SbAs", "space_group": "Amm2", "property": "electric field gradients and quadrupole couplings", "method": {"name": "r²SCAN", "program": "dft", "known_error": "In our tests on 74 crystals, 83 quadrupole couplings of various elements lay typically 10% from the measured ones, and within 25% four times in five, though small ones can be far off."}, "notes": ["The gradients are for atoms at rest. Vzz is the tensor's principal value of largest size. A coupling is the size of eQVzz/h, for the isotope's tabulated quadrupole moment Q (Stone, IAEA, INDC(NDS)-0833, 2021). A site's number counts its element's sites in the structure's order.", "Spin–orbit coupling is left out, which can move the gradients at and beside Sb. In our tests it moved some heavy elements' by next to nothing, and Bi's in Bi₂Se₃ by over half."], "caution": "Some of these results are doubtful; see the notes after them.", "values": {"sites": {"Pd1": {"Vzz_1e21_V_per_m2": null}, "Pd2": {"Vzz_1e21_V_per_m2": null}, "Pd3": {"Vzz_1e21_V_per_m2": null}, "Pd4": {"Vzz_1e21_V_per_m2": null}, "Pd5": {"Vzz_1e21_V_per_m2": null}, "Pd6": {"Vzz_1e21_V_per_m2": null}, "Pd7": {"Vzz_1e21_V_per_m2": null}, "Sb": {"Vzz_1e21_V_per_m2": -1.44, "asymmetry": 0.25, "isotope": "121Sb", "quadrupole_coupling_size_MHz": 18.9, "highest_NQR_line_MHz": 5.61}, "As": {"Vzz_1e21_V_per_m2": 1.72, "asymmetry": 0.53, "Vzz_axis": "along b", "isotope": "75As", "quadrupole_coupling_size_MHz": 12.9, "highest_NQR_line_MHz": 6.75}}}, "structure": {"cell": {"a": 7.43, "b": 8.142, "c": 8.097}, "sites": [["Pd", "2a", 0, 0, 0], ["Pd", "2a", 0, 0, 0.4742], ["Pd", "4c", 0.2266, 0, 0.7349], ["Pd", "4c", 0.2824, 0, 0.2447], ["Pd", "4d", 0, 0.2397, 0.2358], ["Pd", "4e", 0.5, 0.2219, 0.7288], ["Pd", "8f", 0.2535, 0.2498, 0.4844], ["Sb", "2b", 0.5, 0, 0.9796], ["As", "2b", 0.5, 0, 0.4973]], "relaxed_in": "r²SCAN", "starting_structure": "a calculated one from the Alexandria database"}, "ground_state": {"method": "r²SCAN", "program": "dft", "energy_above_hull_meV_per_atom": 60, "magnetic_order": "none"}, "notes_on_the_results": {"notes": ["In 10²¹ V/m², Vzz comes out as −1.96 (asymmetry 0.08) at Pd1, −1.25 (asymmetry 0.19) at Pd2, −4.13 (asymmetry 0.10) at Pd3, −5.07 (asymmetry 0.42) at Pd4, −0.6 (asymmetry 0.42) at Pd5, −6.67 (asymmetry 0.25) at Pd6 and −4.58 (asymmetry 0.38) at Pd7. That isn't given as a value, since it's what is left of large parts that cancel, on which our codes have disagreed.", "At As, a coarser mesh of k-points changes the gradient by 6%.", "By Löwdin's projections, As's p orbital along the axis of Vzz holds 1.09 electrons, and the two across it 1.10 each on average. These counts move charge from anions to cations, so they compare only between sites with like neighbours, and to about 0.03 electron. In our tests an imbalance of under 0.2 electron followed the gradient poorly.", "At Sb, a coarser mesh of k-points may change the gradient by up to a quarter, or by 0.04 × 10²¹ V/m² where it is small."]}, "run_times": {"this_property": ["r²SCAN single point with electric field gradients, 2 runs (16 atoms): 25 s (360 k-points) and 1.9 min (768 k-points) on 16 vCPUs.", "r²SCAN single point (16 atoms, 864 k-points): 93 s on 16 vCPUs (Intel Xeon).", "Together these used 61 vCPU-minutes."]}}